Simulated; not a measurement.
{"series": "Permittivity and gap: rutile TiO₂ with 1 Si for Ti in 8 formula units, as a (110) film clamped to the lattice of an electrode", "what_changes": "the electrode", "about": "These values are gathered from the members' own records, and the series may have further members that aren't given here. A pair of members is compared in the methods that have both. The methods disagree on it if two put it in opposite orders, each by more than any stated margin, and it's otherwise too close to tell if one is within that margin. Signs are counted likewise. A percentage is null where the mean size is within the margin. Agreement between methods doesn't show that they're right.", "quantities": [{"quantity": "1000 over the static permittivity normal to the film", "methods_and_checks": ["DFT in VASP at 0 K, in small ordered cells, from structures that the learned potential PET-MAD proposed. Each functional has its own relaxations. A ferroelectric cell's permittivity is that of one frozen domain. So a dopant or strain that makes it more polar can lower it here, and yet raise it at room temperature, by bringing the Curie point nearer. No such permittivity has a check against measurements. Of the checks against measurements that bear on such cells, r²SCAN+rVV10 passed 1 and missed 4, as the members' records say. It missed the check of changes with doping and alloying. A doped cell is one arrangement in one shape of cell, either of which can decide the sign of a change. Undoped rutile TiO₂ is much too soft here. Its permittivity in r²SCAN+rVV10 is about 270 along a and 440 along c, against a measured 90 and 167 at room temperature, and 115 and 251 at 4 K (Samara and Peercy). So it probably turns polar too readily with strain or dopants. In PBEsol even the stress-free crystal distorts, by its vibration at (½, ½, ¼), which the real one doesn't."], "members": [{"member": "IrO₂", "note": "By formal charges, its ions' shifts give a polarisation in µC/cm² of 47.9 in r²SCAN+rVV10, 50.3 in PBEsol and 48.3 in the LDA. Its own record lists a doubt.", "r²SCAN+rVV10": 16.1, "PBEsol": 16.4, "LDA": 16.2}, {"member": "MoO₂", "note": "By formal charges, its ions' shifts give a polarisation in µC/cm² of 3.1 in r²SCAN+rVV10, 2.5 in PBEsol and 2.3 in the LDA. Its own record lists a doubt.", "r²SCAN+rVV10": 14.8, "PBEsol": 11.7, "LDA": 16.4}, {"member": "RuO₂", "note": "By formal charges, its ions' shifts give a polarisation in µC/cm² of 12.6 in r²SCAN+rVV10, 13.9 in PBEsol and 12.8 in the LDA. Its own record lists a doubt.", "r²SCAN+rVV10": 8.4, "PBEsol": 10.4, "LDA": 9.2}, {"member": "SnO₂", "note": "By formal charges, its ions' shifts give a polarisation in µC/cm² of 12.4 in r²SCAN+rVV10, 14 in PBEsol and 13.6 in the LDA. Its own record lists a doubt.", "r²SCAN+rVV10": 27.3, "PBEsol": 28.0, "LDA": 28.7}], "agreement": {"margin": 0.4, "all methods": {"on_each_member's_sign": {"agree": 4, "disagree": 0}, "on_each_pair's_order": {"agree": 5, "disagree": 0, "too_close_to_tell": 1}}, "PBEsol against r²SCAN+rVV10": {"on_each_member's_sign": {"agree": 4, "disagree": 0}, "on_each_pair's_order": {"agree": 6, "disagree": 0}, "mean_difference": -0.025, "mean_absolute_difference_as_percent_of_the_mean_size": 9.2, "mean_absolute_difference_in_changes_between_members_as_percent_of_their_mean_size": 27.1}, "LDA against r²SCAN+rVV10": {"on_each_member's_sign": {"agree": 4, "disagree": 0}, "on_each_pair's_order": {"agree": 5, "disagree": 0, "too_close_to_tell": 1}, "mean_difference": 0.975, "mean_absolute_difference_as_percent_of_the_mean_size": 5.9, "mean_absolute_difference_in_changes_between_members_as_percent_of_their_mean_size": 8.8}}}, {"quantity": "1000 over the mean static permittivity", "methods_and_checks": ["DFT in VASP at 0 K, in small ordered cells, from structures that the learned potential PET-MAD proposed. Each functional has its own relaxations. A ferroelectric cell's permittivity is that of one frozen domain. So a dopant or strain that makes it more polar can lower it here, and yet raise it at room temperature, by bringing the Curie point nearer. No such permittivity has a check against measurements. Of the checks against measurements that bear on such cells, r²SCAN+rVV10 passed 1 and missed 4, as the members' records say. It missed the check of changes with doping and alloying. A doped cell is one arrangement in one shape of cell, either of which can decide the sign of a change. Undoped rutile TiO₂ is much too soft here. Its permittivity in r²SCAN+rVV10 is about 270 along a and 440 along c, against a measured 90 and 167 at room temperature, and 115 and 251 at 4 K (Samara and Peercy). So it probably turns polar too readily with strain or dopants. In PBEsol even the stress-free crystal distorts, by its vibration at (½, ½, ¼), which the real one doesn't."], "members": [{"member": "IrO₂", "note": "By formal charges, its ions' shifts give a polarisation in µC/cm² of 47.9 in r²SCAN+rVV10, 50.3 in PBEsol and 48.3 in the LDA. Its own record lists a doubt.", "r²SCAN+rVV10": 17.6, "PBEsol": 18.6, "LDA": 18.3}, {"member": "MoO₂", "note": "By formal charges, its ions' shifts give a polarisation in µC/cm² of 3.1 in r²SCAN+rVV10, 2.5 in PBEsol and 2.3 in the LDA. Its own record lists a doubt.", "r²SCAN+rVV10": 17.3, "PBEsol": 15.0, "LDA": 17.8}, {"member": "RuO₂", "note": "By formal charges, its ions' shifts give a polarisation in µC/cm² of 12.6 in r²SCAN+rVV10, 13.9 in PBEsol and 12.8 in the LDA. Its own record lists a doubt.", "r²SCAN+rVV10": 5.1, "PBEsol": 5.8, "LDA": 5.8}, {"member": "SnO₂", "note": "By formal charges, its ions' shifts give a polarisation in µC/cm² of 12.4 in r²SCAN+rVV10, 14 in PBEsol and 13.6 in the LDA. Its own record lists a doubt.", "r²SCAN+rVV10": 23.2, "PBEsol": 23.9, "LDA": 24.1}], "agreement": {"margin": 0.4, "all methods": {"on_each_member's_sign": {"agree": 4, "disagree": 0}, "on_each_pair's_order": {"agree": 5, "disagree": 0, "too_close_to_tell": 1}}, "PBEsol against r²SCAN+rVV10": {"on_each_member's_sign": {"agree": 4, "disagree": 0}, "on_each_pair's_order": {"agree": 5, "disagree": 0, "too_close_to_tell": 1}, "mean_difference": 0.025, "mean_absolute_difference_as_percent_of_the_mean_size": 7.4, "mean_absolute_difference_in_changes_between_members_as_percent_of_their_mean_size": 18.1}, "LDA against r²SCAN+rVV10": {"on_each_member's_sign": {"agree": 4, "disagree": 0}, "on_each_pair's_order": {"agree": 5, "disagree": 0, "too_close_to_tell": 1}, "mean_difference": 0.7, "mean_absolute_difference_as_percent_of_the_mean_size": 4.4, "mean_absolute_difference_in_changes_between_members_as_percent_of_their_mean_size": 2.2}}}, {"quantity": "the permittivity between fields of ±1 MV/cm normal to the film", "methods_and_checks": ["DFT in VASP at 0 K, in small ordered cells, from structures that the learned potential PET-MAD proposed. Each functional has its own relaxations. Of the checks against measurements that bear on such cells, r²SCAN+rVV10 passed none and missed 1, as the members' records say. A doped cell is one arrangement in one shape of cell, either of which can decide the sign of a change."], "members": [{"member": "IrO₂", "note": "Its own record lists a doubt.", "r²SCAN+rVV10": 61.8, "PBEsol": 60.9, "LDA": 61.7}, {"member": "MoO₂", "note": "Its own record lists a doubt.", "r²SCAN+rVV10": 66.6, "PBEsol": 82.6, "LDA": 60.2}, {"member": "RuO₂", "note": "The field switches it in every functional. Its own record lists a doubt.", "r²SCAN+rVV10": 124.0, "PBEsol": 132.0, "LDA": 117.0}, {"member": "SnO₂", "note": "Its own record lists a doubt.", "r²SCAN+rVV10": 37.1, "PBEsol": 35.8, "LDA": 34.7}], "agreement": {"margin": 3.5, "all methods": {"on_each_member's_sign": {"agree": 4, "disagree": 0}, "on_each_pair's_order": {"agree": 5, "disagree": 0, "too_close_to_tell": 1}}, "PBEsol against r²SCAN+rVV10": {"on_each_member's_sign": {"agree": 4, "disagree": 0}, "on_each_pair's_order": {"agree": 6, "disagree": 0}, "mean_difference": 5.45, "mean_absolute_difference_as_percent_of_the_mean_size": 9.1, "mean_absolute_difference_in_changes_between_members_as_percent_of_their_mean_size": 22.9}, "LDA against r²SCAN+rVV10": {"on_each_member's_sign": {"agree": 4, "disagree": 0}, "on_each_pair's_order": {"agree": 5, "disagree": 0, "too_close_to_tell": 1}, "mean_difference": -3.97, "mean_absolute_difference_as_percent_of_the_mean_size": 5.5, "mean_absolute_difference_in_changes_between_members_as_percent_of_their_mean_size": 9.3}}}, {"quantity": "the gap, in eV", "methods_and_checks": ["DFT in VASP at 0 K, in small ordered cells, from structures that the learned potential PET-MAD proposed. Each functional has its own relaxations, but for the hybrids and any G₀W₀, which are on the r²SCAN+rVV10 structures. Of the checks against measurements that bear on such cells, HSE06 passed 1 and missed none, as the members' records say. A doped cell is one arrangement in one shape of cell, either of which can decide the sign of a change."], "members": [{"member": "IrO₂", "note": "Its own record lists a doubt.", "r²SCAN+rVV10": 2.47, "PBEsol": 2.14, "LDA": 2.11, "HSE06": 3.67, "dielectric-dependent hybrid": 3.43}, {"member": "MoO₂", "note": "Its own record lists a doubt.", "r²SCAN+rVV10": 2.56, "PBEsol": 2.17, "LDA": 2.13, "HSE06": 3.77, "dielectric-dependent hybrid": 3.6}, {"member": "RuO₂", "note": "Its own record lists a doubt.", "r²SCAN+rVV10": 2.17, "PBEsol": 1.84, "LDA": 1.79, "HSE06": 3.36, "dielectric-dependent hybrid": 3.04}, {"member": "SnO₂", "note": "Its own record lists a doubt.", "r²SCAN+rVV10": 2.67, "PBEsol": 2.36, "LDA": 2.32, "HSE06": 3.88, "dielectric-dependent hybrid": 3.83}], "agreement": {"margin": 0.02, "all methods": {"on_each_member's_sign": {"agree": 4, "disagree": 0}, "on_each_pair's_order": {"agree": 5, "disagree": 0, "too_close_to_tell": 1}}, "PBEsol against r²SCAN+rVV10": {"on_each_member's_sign": {"agree": 4, "disagree": 0}, "on_each_pair's_order": {"agree": 6, "disagree": 0}, "mean_difference": -0.34, "mean_absolute_difference_as_percent_of_the_mean_size": 13.8, "mean_absolute_difference_in_changes_between_members_as_percent_of_their_mean_size": 15.1}, "LDA against r²SCAN+rVV10": {"on_each_member's_sign": {"agree": 4, "disagree": 0}, "on_each_pair's_order": {"agree": 5, "disagree": 0, "too_close_to_tell": 1}, "mean_difference": -0.38, "mean_absolute_difference_as_percent_of_the_mean_size": 15.4, "mean_absolute_difference_in_changes_between_members_as_percent_of_their_mean_size": 16.4}, "HSE06 against r²SCAN+rVV10": {"on_each_member's_sign": {"agree": 4, "disagree": 0}, "on_each_pair's_order": {"agree": 6, "disagree": 0}, "mean_difference": 1.2, "mean_absolute_difference_as_percent_of_the_mean_size": 48.7, "mean_absolute_difference_in_changes_between_members_as_percent_of_their_mean_size": 4.4}, "dielectric-dependent hybrid against r²SCAN+rVV10": {"on_each_member's_sign": {"agree": 4, "disagree": 0}, "on_each_pair's_order": {"agree": 6, "disagree": 0}, "mean_difference": 1.01, "mean_absolute_difference_as_percent_of_the_mean_size": 40.8, "mean_absolute_difference_in_changes_between_members_as_percent_of_their_mean_size": 59.7}}}]}